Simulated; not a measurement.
{"formula": "Sr3NiZn3", "space_group": "C2/m", "property": "plasma frequency and Fermi velocity", "method": {"name": "r²SCAN", "program": "The DFT code and BoltzTraP2 26.3.1", "known_error": "In our tests on 28 metals, its plasma frequencies missed the measured ones by 13% in the median and were mostly too high, most of all in the magnets Fe and FeSn, at 1.7 and 2.6 times the measured."}, "notes": ["BoltzTraP2 interpolated the bands from 3727 irreducible k-points. The sums over the Fermi surface are at 300 K, without spin–orbit coupling. The plasma frequency is Drude's, unscreened. All electrons are taken to have one mean free path λ, which isn't calculated. Correlations that make electrons heavier are left out."], "structure": {"cell": {"a": 11.658, "b": 4.356, "c": 15.575, "beta": 108.66}, "sites": [["Sr", "4i", 0.0217, 0, 0.3909], ["Sr", "4i", 0.1071, 0, 0.9196], ["Sr", "4i", 0.2503, 0, 0.2426], ["Ni", "4i", 0.2748, 0, 0.6101], ["Zn", "4i", 0.3072, 0, 0.4613], ["Zn", "4i", 0.4058, 0, 0.9194], ["Zn", "4i", 0.4422, 0, 0.7569]], "relaxed_in": "r²SCAN", "starting_structure": "a calculated one from the Alexandria database"}, "values": {"plasma_frequency_eV": 2.84, "rms_fermi_velocity_1e5_m_per_s": 3.52, "resistivity_times_mean_free_path_1e-16_ohm_m2": 24.2, "lowest_plasma_frequency_eV": 2.16, "highest_plasma_frequency_eV": 3.35, "resistivity_times_mean_free_path_along_best_axis_1e-16_ohm_m2": 19.1, "resistivity_times_mean_free_path_along_worst_axis_1e-16_ohm_m2": 36.5}, "ground_state": {"method": "r²SCAN", "program": "dft", "energy_above_hull_meV_per_atom": 35, "magnetic_order": "none"}, "notes_on_the_results": {"notes": ["The plasma frequency is 3.35 eV along b, 2.89 at 2° from the normal to the ab plane and 2.16 at 2° from a, with a root mean square of 2.84. On their own k-mesh, these sums have 0.67 states per eV and atom at the Fermi level.", "The resistivity times λ is 19.1 × 10⁻¹⁶ Ω m² along b, 22.5 at 4° from the normal to the ab plane and 36.5 at 4° from a, with a harmonic mean of 24.2."]}, "run_times": {"this_property": ["r²SCAN single point with band energies, 11 runs (14 atoms, 120 k-points): from 15 s (bands at 64 k-points) to 87 s (bands at 1,243 k-points) on 16 vCPUs, summing to 9.7 min.", "BoltzTraP2, band interpolation and Boltzmann transport, 4 runs (14 atoms, 9 bands): from 2 s (64 irreducible k-points) to 6 s (1,101 irreducible k-points) on 4 vCPUs (AMD EPYC), summing to 13 s.", "BoltzTraP2, band interpolation and Boltzmann transport (14 atoms, 9 bands, 3,727 irreducible k-points): 58 s on 32 vCPUs (AMD EPYC).", "Together these used 3.1 vCPU-hours."]}}